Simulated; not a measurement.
{"formula": "La2CoCu3", "space_group": "Pmm2", "property": "relaxed structure and formation energy", "method": {"name": "r²SCAN", "program": "dft", "known_error": "On magnetic metals in our tests, it missed measured formation enthalpies by 0.08 eV per atom and volumes by 2% on average. Its competing phases and elements may have used any of our builds. Put on one zero, their energies agreed within 0.13 meV per atom in nine of ten, but about one magnetic run in fifty ended in another state."}, "notes": ["A learned potential took the relaxation's first steps, and DFT finished it. No distortion of lower symmetry was looked for, except any that an order of spins or orbitals brings, so the crystal may be unstable against one.", "The hull is built from a list of measured and predicted phases of these elements, in the same method. Most of those were relaxed by a learned potential and then loosely by DFT, which in a few left the potential's cell as it was.", "In our tests the cohesive energies of 22 transition metals missed by 0.4 eV per atom on average, and a compound carries its elements' errors in proportion.", "The states at the Fermi level are averaged over about 0.1 eV.", "A label such as La1 counts that element's sites, in the structure's order.", "The formation energy is relative to double hcp La, ferromagnetic fcc Co (lower in r²SCAN than its usual form) and fcc Cu.", "Our list of phases has no other structure of this formula, so none was compared.", "r²SCAN puts the magnetic metals Cr, Fe and Co too low in energy beside many of their compounds, so one that has been made can seem unstable, most of all where that element is among its competing phases. In our tests, the formation energies of CoSb, Co₂P, Zr₂Co, HfCo₂, FeGe, FeSi and Cr₃Si lay about 0.1 to 0.2 eV per atom above measured ones, but those of Pt's alloys with Cr or Fe (CrPt₃, FePt, FePt₃ and Fe₃Pt) lay about as far below.", "r²SCAN can give a metal moments that are too large, or that the real one lacks, and can choose the wrong order."], "structure": {"cell": {"a": 3.908, "b": 4.368, "c": 7.199}, "sites": [["La", "1a", 0, 0, 0], ["La", "1b", 0, 0.5, 0.4825], ["Co", "1c", 0.5, 0, 0.3167], ["Cu", "1c", 0.5, 0, 0.6545], ["Cu", "1d", 0.5, 0.5, 0.1589], ["Cu", "1d", 0.5, 0.5, 0.8186]], "relaxed_in": "r²SCAN", "before_relaxation": {"source": "a calculated one from the Alexandria database", "space_group": "Pmm2", "cell": {"a": 3.941, "b": 4.241, "c": 7.351}, "sites": [["La", "1a", 0, 0, 0], ["La", "1b", 0, 0.5, 0.4684], ["Co", "1c", 0.5, 0, 0.3103], ["Cu", "1c", 0.5, 0, 0.6408], ["Cu", "1d", 0.5, 0.5, 0.1507], ["Cu", "1d", 0.5, 0.5, 0.8151]]}}, "values": {"formation_energy_eV_per_atom": -0.081, "energy_above_hull_meV_per_atom": 76, "cohesive_energy_eV_per_atom": 4.13, "band_gap_eV": 0.0, "states_at_fermi_level_per_eV_per_atom": 0.64, "unenhanced_sommerfeld_coefficient_mJ_per_K2_per_mol_of_atoms": 1.5, "density_g_per_cm3": 7.13, "volume_Å3_per_atom": 20.48, "magnetic_order": "antiferromagnetic", "kind_of_order_is_decided_in_this_method": true, "net_moment_μB_per_formula_unit": 0.0, "dimensions_of_bonding": 3, "is_polar": true, "nearest_neighbours_Å": {"Co–Cu": 2.43, "Cu–Cu": 2.45, "La–Co": 3.0, "La–Cu": 3.04}, "neighbours": {"La1": "2 Co at 3.00 Å, 10 Cu (4 at 3.15, 2 at 3.16 and 4 at 3.21 Å) and 2 La at 3.91 Å", "La2": "8 Cu (2 at 3.04, 2 at 3.11 and 4 at 3.18 Å), 4 Co at 3.16 Å and 2 La at 3.91 Å", "Co": "3 Cu (1 at 2.43 and 2 at 2.46 Å) and 6 La (2 at 3.00 and 4 at 3.16 Å)", "Cu1": "1 Co at 2.43 Å, 2 Cu at 2.48 Å and 6 La (2 at 3.16 and 4 at 3.18 Å)", "Cu2": "1 Cu at 2.45 Å, 2 Co at 2.46 Å and 6 La (2 at 3.04 and 4 at 3.15 Å)", "Cu3": "3 Cu (1 at 2.45 and 2 at 2.48 Å) and 6 La (2 at 3.11 and 4 at 3.21 Å)"}, "shortest_distances_of_other_pairs_Å": {"Co–Co": 3.91}, "lowest_mixture_of_other_formulas": [{"formula": "LaCu2", "space_group": "P6/mmm", "share_of_atoms": 0.75, "formation_energy_eV_per_atom": -0.195, "structure_is_from": "the Materials Project"}, {"formula": "LaCo3", "space_group": "R-3m", "share_of_atoms": 0.167, "formation_energy_eV_per_atom": -0.036, "structure_is_from": "Alexandria"}, {"formula": "LaCo", "space_group": "P6_3/mmc", "share_of_atoms": 0.083, "formation_energy_eV_per_atom": -0.07, "structure_is_from": "our own calculations"}], "energy_above_that_mixture_meV_per_atom": 76}, "run_times": {"relaxation_and_ground_state": ["The learned potential PET-OMat, first guess at the structure, which DFT may not use (6 atoms): 8 s on 4 vCPUs (AMD EPYC).", "r²SCAN single point, 16 runs: from 13 s (6 atoms, 72 k-points, spin-polarised) to 76 s (6 atoms, 720 k-points, spin-polarised) on 4 vCPUs (AMD EPYC), summing to 11 min.", "r²SCAN single point, 2 runs (spin-polarised): 32 s (12 atoms, 360 k-points) and 41 s (24 atoms, 70 k-points, light settings) on 16 vCPUs (AMD EPYC).", "r²SCAN relaxation, 4 runs (spin-polarised): from 25 s (6 atoms, 720 k-points, 4 steps) to 46 s (12 atoms, 360 k-points, 5 steps) on 16 vCPUs (AMD EPYC), summing to 2.2 min.", "r²SCAN single point with band energies (12 atoms, 360 k-points, bands at 198 k-points, spin-polarised): 67 s on 16 vCPUs (AMD EPYC).", "Together these used 2.0 vCPU-hours."]}}